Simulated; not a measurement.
{"formula": "PdCrO2", "space_group": "R-3m", "property": "the elastic constants, and the bulk, shear and Young's moduli", "method": {"name": "small strains, starting from the crystal as relaxed in PBE", "program": "our DFT code", "run_in": "PBE", "as_run": ["Our DFT code strained the relaxed crystal, in PBE."], "by_quantity": ["bulk modulus: PBE, Hill's mean"], "in_general": "The cell is strained slightly along each independent direction, its atoms are relaxed, and the elastic constants are read from the stresses, in the ground state's own method and magnetic order. The moduli are Hill's means for a dense polycrystal at 0 K. They say how a perfect crystal gives at first, and nothing of when it yields or breaks. Our DFT code, VASP or ABINIT gives the forces and stresses, and our own scripts fit the constants to them. Outside our DFT code they also relax the atoms, and they correct VASP's stress for its cutoff.", "caveats": ["The ground state's runs didn't search the filling of the open d or f shell, so a state of lower energy, perhaps with a gap, may have been missed."]}, "notes": ["Our DFT code strained the relaxed crystal, in PBE."], "structure": {"cell": {"a": 2.928, "c": 18.332}, "sites": [["Pd", "3a", 0, 0, 0], ["Cr", "3b", 0, 0, 0.5], ["O", "6c", 0, 0, 0.1106]], "relaxed_in": "PBE", "starting_structure": "a calculated one from the Materials Project"}, "values": {"bulk_modulus_in_GPa": 168, "shear_modulus_in_GPa": 63, "Young's_modulus_in_GPa": 169}, "notes_on_the_results": {"notes": ["Elastic constants in GPa (atoms relaxed under strains of about 2%, x along a and y in the plane of a and b, averaged over magnetic domains): C₁₁ = 216, C₁₂ = 94.0, C₁₃ = 135, C₃₃ = 472, C₄₄ = 48.7, C₁₄ = −6.4.", "A polycrystal, by Hill's mean: bulk modulus 168 GPa, shear modulus 63.4 GPa, Young's modulus 169 GPa, Poisson's ratio 0.33."]}, "run_times": {"this_calculation": ["Our DFT code, PBE relaxation in a fixed cell for the elastic constants, 9 runs (16 atoms, 891 k-points, spin-polarised): from 90 s (3 steps) to 7.5 min (5 steps) on 16 vCPUs, summing to 34 min."]}}